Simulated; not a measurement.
{"formula": "La4IrAg3", "space_group": "P4/mmm", "property": "relaxed structure and formation energy", "method": {"name": "r²SCAN", "program": "dft", "known_error": "On alloys and other crystals with few anions or none in our tests, it missed measured formation enthalpies by 0.05 eV per atom and volumes by 1.5% on average. Its competing phases and elements may have used any of our builds. Put on one zero, their energies agreed within 0.13 meV per atom in nine of ten, but about one magnetic run in fifty ended in another state."}, "notes": ["A learned potential took the relaxation's first steps, and DFT finished it. No distortion of lower symmetry was looked for, except any that an order of spins or orbitals brings, so the crystal may be unstable against one.", "The values with spin–orbit coupling rest on a further run, with no atom moved. All the others leave it out.", "The hull is built from a list of measured and predicted phases of these elements, in the same method. Most of those were relaxed by a learned potential and then loosely by DFT, which in a few left the potential's cell as it was.", "In our tests the cohesive energies of 22 transition metals missed by 0.4 eV per atom on average, and a compound carries its elements' errors in proportion.", "The states at the Fermi level are averaged over about 0.1 eV.", "A label such as La1 counts that element's sites, in the structure's order.", "The formation energy is relative to double hcp La, fcc Ir and fcc Ag.", "Our list of phases has no other structure of this formula, so none was compared."], "values": {"formation_energy_eV_per_atom": -0.376, "energy_above_hull_meV_per_atom": 65, "cohesive_energy_eV_per_atom": 4.31, "band_gap_eV": 0.0, "states_at_fermi_level_per_eV_per_atom": 0.85, "unenhanced_sommerfeld_coefficient_mJ_per_K2_per_mol_of_atoms": 2.0, "density_g_per_cm3": 8.4, "volume_Å3_per_atom": 26.46, "magnetic_order": "none", "formation_energy_with_spin_orbit_eV_per_atom": -0.37, "band_gap_with_spin_orbit_eV": 0.0, "states_at_fermi_level_with_spin_orbit_per_eV_per_atom": 0.84, "dimensions_of_bonding": 3, "is_polar": false, "nearest_neighbours_Å": {"La–Ir": 3.11, "La–Ag": 3.26}, "neighbours": {"La1": "4 Ir at 3.11 Å, 6 La (1 at 3.33, 4 at 3.71 and 1 at 4.03 Å) and 4 Ag at 3.37 Å", "La2": "8 Ag (4 at 3.26 and 4 at 3.29 Å) and 6 La (4 at 3.71, 1 at 3.97 and 1 at 4.03 Å)", "Ir": "8 La at 3.11 Å [cube]", "Ag1": "8 La at 3.29 Å and 4 Ag at 3.71 Å", "Ag2": "8 La (4 at 3.26 and 4 at 3.37 Å) and 4 Ag at 3.71 Å"}, "shortest_distances_of_other_pairs_Å": {"Ir–Ir": 3.71, "Ir–Ag": 3.77}, "lowest_mixture_of_other_formulas": [{"formula": "LaAg2", "space_group": "Imma", "share_of_atoms": 0.375, "formation_energy_eV_per_atom": -0.3, "structure_is_from": "the Materials Project"}, {"formula": "La5IrAg2", "space_group": "Pnma", "share_of_atoms": 0.333, "formation_energy_eV_per_atom": -0.418, "structure_is_by_analogy": true}, {"formula": "La4Ir2Ag", "space_group": "Pnma", "share_of_atoms": 0.292, "formation_energy_eV_per_atom": -0.65, "structure_is_by_analogy": true}], "energy_above_that_mixture_meV_per_atom": 65}, "structure": {"cell": {"a": 3.711, "c": 15.371}, "sites": [["La", "2g", 0, 0, 0.1083], ["La", "2g", 0, 0, 0.3708], ["Ir", "1c", 0.5, 0.5, 0], ["Ag", "1d", 0.5, 0.5, 0.5], ["Ag", "2h", 0.5, 0.5, 0.2454]], "relaxed_in": "r²SCAN", "before_relaxation": {"source": "a calculated one from the Alexandria database", "space_group": "P4/mmm", "cell": {"a": 3.723, "c": 15.417}, "sites": [["La", "2g", 0, 0, 0.1077], ["La", "2g", 0, 0, 0.3703], ["Ir", "1c", 0.5, 0.5, 0], ["Ag", "1d", 0.5, 0.5, 0.5], ["Ag", "2h", 0.5, 0.5, 0.2445]]}}, "notes_on_the_results": {"notes": ["No lower state came from starting with parallel or opposed spins."]}, "run_times": {"relaxation_and_ground_state": ["The learned potential PET-MAD, first guess at the structure, which DFT may not use (8 atoms): 17 s on 4 vCPUs (AMD EPYC).", "r²SCAN single point, 12 runs: from 9 s (8 atoms, 196 k-points, light settings) to 58 s (16 atoms, 98 k-points, spin-polarised, light settings) on 4 vCPUs (AMD EPYC), summing to 5.3 min.", "r²SCAN single point (16 atoms, 128 k-points, spin-polarised, light settings): 30 s on 16 vCPUs (AMD EPYC).", "r²SCAN relaxation (8 atoms, 196 k-points, 5 steps): 23 s on 4 vCPUs (AMD EPYC).", "r²SCAN single point with band energies (8 atoms, 256 k-points, bands at 123 k-points): 10 s on 16 vCPUs (AMD EPYC).", "r²SCAN single point with density of states (8 atoms, 98 k-points, 784-point k-mesh for the density of states): 19 s on 4 vCPUs (AMD EPYC).", "r²SCAN+SOC single point with density of states (8 atoms, 98 k-points, 784-point k-mesh for the density of states): 24 s on 16 vCPUs (AMD EPYC).", "Together these used 42 vCPU-minutes."]}}